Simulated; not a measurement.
{"formula": "Sr2Ag5In5", "space_group": "Pmmm", "property": "electric field gradients and quadrupole couplings", "method": {"name": "r²SCAN", "program": "dft", "known_error": "In our tests on 74 crystals, 83 quadrupole couplings of various elements lay typically 10% from the measured ones, and within 25% four times in five, though small ones can be far off."}, "notes": ["The gradients are for atoms at rest. Vzz is the tensor's principal value of largest size. A coupling is the size of eQVzz/h, for the isotope's tabulated quadrupole moment Q (Stone, IAEA, INDC(NDS)-0833, 2021). A site's number counts its element's sites in the structure's order.", "Spin–orbit coupling is left out, which can move the gradients at and beside In. In our tests it moved some heavy elements' by next to nothing, and Bi's in Bi₂Se₃ by over half."], "caution": "Some of these results are doubtful; see the notes after them.", "structure": {"cell": {"a": 4.671, "b": 5.993, "c": 10.239}, "sites": [["Sr", "1a", 0, 0, 0], ["Sr", "1g", 0, 0.5, 0.5], ["Ag", "1d", 0.5, 0, 0.5], ["Ag", "2q", 0, 0, 0.3378], ["Ag", "2r", 0, 0.5, 0.1652], ["In", "1f", 0.5, 0.5, 0], ["In", "4v", 0.5, 0.2508, 0.2604]], "relaxed_in": "r²SCAN", "starting_structure": "a calculated one from the Alexandria database"}, "values": {"sites": {"Sr1": {"Vzz_1e21_V_per_m2": 2.97, "asymmetry": 0.16, "isotope": "87Sr", "quadrupole_coupling_size_MHz": 21.9, "highest_NQR_line_MHz": 3.64}, "Sr2": {"Vzz_1e21_V_per_m2": 2.79, "asymmetry": 0.12, "isotope": "87Sr", "quadrupole_coupling_size_MHz": 20.6, "highest_NQR_line_MHz": 3.43}, "Ag1": {"Vzz_1e21_V_per_m2": -4.26, "asymmetry": 0.98}, "Ag2": {"Vzz_1e21_V_per_m2": -4.8, "asymmetry": 0.27}, "Ag3": {"Vzz_1e21_V_per_m2": -3.96, "asymmetry": 0.32}, "In1": {"Vzz_1e21_V_per_m2": -6.28, "asymmetry": 0.09, "Vzz_axis": "along a", "isotope": "115In", "quadrupole_coupling_size_MHz": 117, "highest_NQR_line_MHz": 19.5}, "In2": {"Vzz_1e21_V_per_m2": -5.01, "asymmetry": 0.38, "Vzz_axis": "along a", "isotope": "115In", "quadrupole_coupling_size_MHz": 93.5, "highest_NQR_line_MHz": 15.4}}}, "ground_state": {"method": "r²SCAN", "program": "dft", "energy_above_hull_meV_per_atom": 26, "magnetic_order": "none"}, "notes_on_the_results": {"notes": ["By Löwdin's projections, In1's p orbital along the axis of Vzz holds 0.93 electrons, and the two across it 0.73 each on average; In2's p orbital along the axis of Vzz holds 0.92 electrons, and the two across it 0.78 each on average. These counts move charge from anions to cations, so they compare only between sites with like neighbours, and to about 0.03 electron. In our tests an imbalance of under 0.2 electron followed the gradient poorly.", "At Sr1, Sr2, Ag1, Ag2 and Ag3, a coarser mesh of k-points may change the gradient by up to a quarter, or by 0.04 × 10²¹ V/m² where it is small.", "Where the asymmetry is near 1, Vzz's sign and axis say little."]}, "run_times": {"this_property": ["r²SCAN single point with electric field gradients, 2 runs (12 atoms): 9 s (336 k-points) and 20 s (660 k-points) on 16 vCPUs (AMD EPYC).", "r²SCAN single point (12 atoms, 336 k-points): 16 s on 16 vCPUs (AMD EPYC).", "Together these used 12 vCPU-minutes."]}}